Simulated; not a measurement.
{"material": "amorphous Si₀.₇Ca₀.₃O₁.₇ on 4H-SiC", "family": "amorphous insulators on GaN and silicon carbide", "design": {"channel": "4H-SiC", "host": "Si", "guest": "Ca", "share": 0.3, "nitrogen": 0}, "what": "one cell of amorphous Si₀.₇Ca₀.₃O₁.₇", "formula": "Ca13O73Si30", "method": "Quenched from the melt with the learned potential PET-MAD, which also gave the vibrations, and relaxed with its cell in r²SCAN (our DFT code). The gap with vibrations is from one snapshot, so its difference from the gap at rest is noisy. A gap is at Γ. It passes over one filled level for every 20 anions, and up to as many empty ones that are spread over fewer than ten atoms. The optical permittivity is from r²SCAN in VASP.", "check_against_measurements": {"summary": "Barriers for holes were compared with 18 photoemission values from three groups, mostly of simple oxides on GaN. A change of insulator within one group's values was 0.63 eV off, against 1.03 eV for predicting no change, but among the metal oxides alone it was hardly better than predicting no change. Barriers for electrons failed the same check (1.6 eV off, no better than no change), and oxynitrides, the interface's own dipole and the other properties are unchecked.", "properties": {"barrier for holes": {"bar": "missed, with an error in a change of 0.63 eV, where 0.5 was allowed and predicting no change gives 1.03", "least_change_taken_as_resolved": "0.65 eV"}}, "failed": {"barrier for electrons": "an error in a change of 1.63 eV, against a bar of 0.50 and 1.60 for predicting no change"}}, "known_limit": "Against 12 measured cases on GaN and SiC, ten of this method's conduction edges were within about 0.8 eV, as often high as low. MgO's was about 3 eV too low, and that of an oxide of Al and Ti 1.5 eV too high. So a change in the barrier for electrons between insulators was no better than predicting none.", "caveats": ["By our own rule, a cell is partly crystallised if its cations' strongest Bragg peak is over half a perfect crystal's. Glassy ones have 0.15 to 0.4 of it, and some lie between.", "The hybrid's gaps of these glasses can miss those of real films by about 2 eV either way. Silica's is 9.9 eV against a measured 8.9 (Afanas'ev and Stesmans, 2000), and MgO's barriers on GaN are 2.3 eV for holes and 0.1 for electrons, against a measured 1.2 and 2.8 (Supardan and colleagues, 2019)."], "quench_ps": 13.8, "partly_crystallised": false, "density_g_cm3": 2.469, "optical_permittivity_zz": 2.379, "gap_ev": {"r2scan": 5.004, "hse06": 6.061, "dielectric_dependent_pbe0": 8.493, "dielectric_dependent_pbe0_with_vibrations": 8.225}, "cations": {"Ca": {"anions_around": 5.385, "median_bond_angstrom": 2.382}, "Si": {"anions_around": 4.0, "median_bond_angstrom": 1.627}}, "largest_force_left_ev_angstrom": 0.064, "structure_from_learned_potential": {"lattice_angstrom": [[11.989, 0.0, 0.0], [0.0, 11.989, 0.0], [0.0, 0.0, 11.989]], "sites_fractional": [["O", 0.8808, 0.774, 0.8706], ["Ca", 0.293, 0.6613, 0.9626], ["O", 0.791, 0.4773, 0.0936], ["O", 0.76, 0.0841, 0.7583], ["Si", 0.3814, 0.5699, 0.528], ["O", 0.7266, 0.2195, 0.9357], ["Si", 0.1726, 0.8358, 0.17], ["Si", 0.9251, 0.9031, 0.8771], ["Si", 0.3026, 0.4456, 0.7315], ["O", 0.3334, 0.5328, 0.8265], ["O", 0.114, 0.1018, 0.7312], ["Si", 0.5599, 0.5715, 0.9717], ["O", 0.3447, 0.3421, 0.141], ["Si", 0.4816, 0.9504, 0.2779], ["O", 0.0022, 0.0247, 0.5507], ["Si", 0.4805, 0.0628, 0.0312], ["Ca", 0.8636, 0.8776, 0.5567], ["Si", 0.6862, 0.1107, 0.6431], ["O", 0.474, 0.0059, 0.1548], ["Si", 0.0519, 0.9987, 0.6811], ["O", 0.3216, 0.8373, 0.4884], ["O", 0.0498, 0.6588, 0.9665], ["O", 0.5395, 0.8498, 0.5074], ["O", 0.1427, 0.4178, 0.3017], ["O", 0.7323, 0.0723, 0.1072], ["Si", 0.7059, 0.502, 0.5302], ["O", 0.7224, 0.8519, 0.125], ["O", 0.4519, 0.5567, 0.4142], ["Si", 0.0784, 0.0696, 0.4411], ["O", 0.9559, 0.3169, 0.5861], ["O", 0.3952, 0.4794, 0.6277], ["Si", 0.0252, 0.4603, 0.2593], ["O", 0.1803, 0.4704, 0.6659], ["O", 0.0478, 0.5261, 0.1393], ["O", 0.5159, 0.4551, 0.2402], ["O", 0.8768, 0.6713, 0.1094], ["O", 0.9267, 0.7444, 0.4452], ["Ca", 0.6003, 0.6936, 0.3856], ["Si", 0.2686, 0.8997, 0.3843], ["O", 0.7489, 0.4154, 0.6252], ["O", 0.6317, 0.4376, 0.4313], ["Si", 0.4234, 0.8223, 0.5748], ["Si", 0.4171, 0.4552, 0.1429], ["O", 0.9969, 0.065, 0.3296], ["Ca", 0.3018, 0.2799, 0.9587], ["Ca", 0.2683, 0.2792, 0.3187], ["Si", 0.7578, 0.6032, 0.1359], ["O", 0.0459, 0.7089, 0.7569], ["O", 0.7292, 0.8519, 0.4123], ["O", 0.6331, 0.6028, 0.5769], ["O", 0.2585, 0.8253, 0.0712], ["Ca", 0.5139, 0.6117, 0.7404], ["O", 0.1278, 0.2339, 0.9709], ["O", 0.1209, 0.9617, 0.1774], ["Si", 0.1616, 0.7762, 0.7349], ["Ca", 0.8423, 0.7929, 0.2731], ["O", 0.9319, 0.1468, 0.9031], ["O", 0.5606, 0.1267, 0.6741], ["O", 0.2113, 0.6896, 0.6425], ["O", 0.5745, 0.0091, 0.3618], ["Ca", 0.5502, 0.8133, 0.0693], ["Ca", 0.1256, 0.2667, 0.641], ["O", 0.8213, 0.5492, 0.4742], ["Si", 0.9377, 0.6119, 0.4536], ["Si", 0.7915, 0.9546, 0.0807], ["O", 0.4933, 0.4681, 0.029], ["O", 0.2926, 0.3182, 0.7649], ["O", 0.2392, 0.7972, 0.8393], ["O", 0.9223, 0.3205, 0.0281], ["O", 0.3587, 0.9832, 0.3297], ["O", 0.9979, 0.1394, 0.1194], ["Si", 0.6346, 0.9347, 0.4576], ["O", 0.6518, 0.632, 0.0566], ["Si", 0.1576, 0.5793, 0.5887], ["Ca", 0.7816, 0.4363, 0.8744], ["O", 0.3649, 0.0942, 0.9669], ["O", 0.425, 0.6851, 0.5844], ["O", 0.8234, 0.9595, 0.9494], ["O", 0.1464, 0.1818, 0.4575], ["O", 0.9877, 0.5675, 0.3347], ["Si", 0.6842, 0.1878, 0.0614], ["O", 0.6207, 0.5238, 0.8631], ["Ca", 0.2126, 0.961, 0.9382], ["Ca", 0.2276, 0.5964, 0.2886], ["O", 0.835, 0.2866, 0.7675], ["Si", 0.8334, 0.3073, 0.6287], ["O", 0.4829, 0.6782, 0.9405], ["Si", 0.8151, 0.1742, 0.8419], ["O", 0.0405, 0.921, 0.9366], ["O", 0.0732, 0.7403, 0.1703], ["O", 0.736, 0.28, 0.1462], ["O", 0.7001, 0.9988, 0.5595], ["Si", 0.0057, 0.0323, 0.1981], ["O", 0.9029, 0.9492, 0.1665], ["O", 0.506, 0.8198, 0.2647], ["Si", 0.0091, 0.6469, 0.0932], ["O", 0.4214, 0.879, 0.6915], ["O", 0.5501, 0.1804, 0.0522], ["O", 0.2304, 0.8042, 0.2924], ["O", 0.9221, 0.3736, 0.2423], ["Si", 0.5078, 0.4311, 0.3735], ["O", 0.1326, 0.8905, 0.6679], ["O", 0.3381, 0.566, 0.1483], ["Ca", 0.4659, 0.0257, 0.7867], ["O", 0.16, 0.9638, 0.4216], ["O", 0.2507, 0.5687, 0.4838], ["Si", 0.9644, 0.6674, 0.8553], ["O", 0.0329, 0.5787, 0.5451], ["O", 0.9369, 0.946, 0.7421], ["O", 0.5412, 0.9715, 0.9539], ["Si", 0.8448, 0.3588, 0.1328], ["O", 0.758, 0.2051, 0.5781], ["O", 0.7307, 0.6365, 0.2605], ["Si", 0.0035, 0.2103, 0.0016], ["O", 0.4188, 0.3393, 0.403], ["O", 0.9037, 0.5543, 0.8363]]}, "structure_after_r2scan": {"lattice_angstrom": [[11.864, -0.255, -0.649], [-0.255, 11.927, 0.114], [-0.649, 0.114, 12.075]], "sites_fractional": [["O", 0.8987, 0.7906, 0.8029], ["Ca", 0.253, 0.6458, 0.9869], ["O", 0.7613, 0.4716, 0.1177], ["O", 0.7482, 0.0962, 0.7731], ["Si", 0.4081, 0.555, 0.553], ["O", 0.7055, 0.2469, 0.9249], ["Si", 0.1607, 0.842, 0.1643], ["Si", 0.9401, 0.9134, 0.8622], ["Si", 0.3136, 0.4302, 0.7467], ["O", 0.3101, 0.5217, 0.8406], ["O", 0.1892, 0.0456, 0.7405], ["Si", 0.5262, 0.5807, 0.9768], ["O", 0.3403, 0.3449, 0.1561], ["Si", 0.488, 0.9496, 0.278], ["O", 0.042, 0.0407, 0.5572], ["Si", 0.448, 0.0707, 0.036], ["Ca", 0.8414, 0.7786, 0.582], ["Si", 0.6791, 0.1079, 0.647], ["O", 0.489, 0.0069, 0.1553], ["Si", 0.0757, 0.984, 0.6814], ["O", 0.3427, 0.8129, 0.4747], ["O", 0.0248, 0.6658, 0.9586], ["O", 0.5608, 0.8409, 0.5143], ["O", 0.1566, 0.424, 0.293], ["O", 0.7199, 0.065, 0.0466], ["Si", 0.7498, 0.5026, 0.5044], ["O", 0.7253, 0.8575, 0.1115], ["O", 0.4761, 0.5448, 0.446], ["Si", 0.1078, 0.0699, 0.4461], ["O", 0.964, 0.2915, 0.6152], ["O", 0.4111, 0.4696, 0.658], ["Si", 0.0361, 0.4669, 0.2479], ["O", 0.1948, 0.4429, 0.6572], ["O", 0.0413, 0.5343, 0.127], ["O", 0.5108, 0.4791, 0.2554], ["O", 0.8567, 0.6655, 0.0907], ["O", 0.932, 0.7286, 0.4397], ["Ca", 0.6096, 0.6908, 0.3728], ["Si", 0.279, 0.8944, 0.3828], ["O", 0.7805, 0.4295, 0.618], ["O", 0.6498, 0.4324, 0.4291], ["Si", 0.4471, 0.81, 0.5728], ["Si", 0.4067, 0.4638, 0.1536], ["O", 0.0213, 0.0629, 0.3299], ["Ca", 0.2925, 0.2911, 0.9751], ["Ca", 0.2697, 0.2759, 0.3165], ["Si", 0.745, 0.6039, 0.1387], ["O", 0.0455, 0.6548, 0.7531], ["O", 0.7417, 0.8546, 0.4211], ["O", 0.7186, 0.6271, 0.534], ["O", 0.247, 0.8188, 0.0779], ["Ca", 0.4047, 0.6914, 0.7856], ["O", 0.1088, 0.2843, 0.9638], ["O", 0.1271, 0.9715, 0.1772], ["Si", 0.1483, 0.7445, 0.7315], ["Ca", 0.8455, 0.815, 0.2767], ["O", 0.913, 0.1584, 0.9309], ["O", 0.5479, 0.1096, 0.6555], ["O", 0.2218, 0.6715, 0.6525], ["O", 0.5848, 0.0078, 0.3687], ["Ca", 0.5373, 0.8258, 0.0727], ["Ca", 0.1392, 0.2437, 0.6448], ["O", 0.8591, 0.507, 0.4353], ["Si", 0.9599, 0.6006, 0.4309], ["Si", 0.796, 0.9555, 0.0566], ["O", 0.4687, 0.4721, 0.0377], ["O", 0.3107, 0.3005, 0.7796], ["O", 0.2366, 0.777, 0.8358], ["O", 0.9125, 0.3379, 0.0408], ["O", 0.3666, 0.9761, 0.323], ["O", 0.0288, 0.1668, 0.1315], ["Si", 0.6522, 0.9342, 0.4667], ["O", 0.63, 0.636, 0.0629], ["Si", 0.1783, 0.5579, 0.5859], ["Ca", 0.709, 0.4614, 0.8022], ["O", 0.3211, 0.1106, 0.0207], ["O", 0.4552, 0.6749, 0.6044], ["O", 0.8345, 0.9353, 0.9345], ["O", 0.1755, 0.1872, 0.4623], ["O", 0.0208, 0.5807, 0.3194], ["Si", 0.6734, 0.1888, 0.0421], ["O", 0.5651, 0.5553, 0.8585], ["Ca", 0.2308, 0.9515, 0.9327], ["Ca", 0.242, 0.6043, 0.3044], ["O", 0.8292, 0.3055, 0.7781], ["Si", 0.84, 0.3064, 0.6415], ["O", 0.4421, 0.6866, 0.9693], ["Si", 0.8015, 0.1955, 0.8528], ["O", 0.0536, 0.9124, 0.9411], ["O", 0.0481, 0.7574, 0.1563], ["O", 0.7398, 0.2589, 0.1453], ["O", 0.7122, 0.0, 0.5738], ["Si", 0.0206, 0.0481, 0.1957], ["O", 0.9048, 0.9765, 0.1543], ["O", 0.5085, 0.8192, 0.2632], ["Si", 0.9891, 0.6532, 0.0834], ["O", 0.4291, 0.8668, 0.6858], ["O", 0.5369, 0.1814, 0.0357], ["O", 0.217, 0.8048, 0.2924], ["O", 0.9269, 0.3805, 0.2474], ["Si", 0.5169, 0.4292, 0.3826], ["O", 0.0916, 0.8495, 0.6615], ["O", 0.3249, 0.5691, 0.1568], ["Ca", 0.4166, 0.0416, 0.7484], ["O", 0.1913, 0.9655, 0.4392], ["O", 0.2748, 0.5588, 0.4961], ["Si", 0.9469, 0.6654, 0.8367], ["O", 0.0536, 0.5647, 0.5315], ["O", 0.9617, 0.9887, 0.7476], ["O", 0.4578, 0.979, 0.9401], ["Si", 0.8345, 0.361, 0.1389], ["O", 0.7415, 0.216, 0.5911], ["O", 0.7411, 0.6495, 0.2608], ["Si", 0.9993, 0.2402, 0.0136], ["O", 0.4321, 0.3302, 0.4051], ["O", 0.849, 0.5746, 0.8259]]}, "run_times": ["r²SCAN and HSE06 on the channel's crystal in our DFT code (8 atoms): 8 s on 16 vCPUs (Intel Xeon).", "melt, quench and vibrations of the glass with PET-MAD, 6 runs (116 atoms): 2,373 to 3,043 s each on 4 vCPUs (AMD EPYC).", "r²SCAN relaxation of the glass in our DFT code, 6 runs (116 atoms): 282 to 1,093 s each on 16 vCPUs (AMD EPYC, Intel Xeon).", "levels of the glass in our DFT code, once with HSE06 and twice with dielectric-dependent PBE0, 6 runs (116 atoms): 269 to 482 s each on 16 vCPUs (AMD EPYC, Intel Xeon).", "melt and quench of the insulator on the channel with PET-MAD, 10 runs (288 atoms): 1,210 to 2,579 s each on 16 vCPUs (AMD EPYC).", "r²SCAN relaxation of the stack in our DFT code, 10 runs (384 atoms): 180 to 363 s each on 16 vCPUs (AMD EPYC, Intel Xeon)."]}